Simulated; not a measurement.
{"formula": "Li2CaOsO6", "space_group": "P2_1/c", "property": "Bader charges", "method": {"name": "r²SCAN, with Bader's analysis of the density", "program": "our DFT code", "known_error": "In our tests on over 100 crystals, our DFT code's and VASP's mean charges of an element differed by 0.01 e in the median, and by about 0.3 e at most, in perchlorates, where our DFT code's match a calculation with all the electrons."}, "notes": ["Sites are numbered by element in the order of the structure's list, and are given only where an element's atoms differ by 0.05 e or more.", "A Bader charge is not an oxidation state: in a salt it's usually smaller, and in an alloy it also counts how the atoms share the space.", "Our own script averages the atoms' charges, and gives any maximum of the density on a bond between two like atoms of a non-metal or metalloid to those atoms.", "The values leave out spin–orbit coupling.", "The remaining notes are on the crystal's structure and ground state.", "The gap in r²SCAN is typically 20 to 30% too narrow, by our tests."], "structure": {"cell": {"a": 5.275, "b": 5.415, "c": 9.309, "beta": 123.87}, "sites": [["Li", "4e", 0.2018, 0.0242, 0.7304], ["Ca", "2a", 0, 0, 0], ["Os", "2d", 0.5, 0, 0.5], ["O", "4e", 0.1631, 0.0999, 0.2829], ["O", "4e", 0.2422, 0.6369, 0.0514], ["O", "4e", 0.4788, 0.2061, 0.0906]], "relaxed_in": "r²SCAN", "starting_structure": "a calculated one from the Alexandria database"}, "values": {"mean_charges_e": {"Li": 0.91, "Ca": 1.63, "Os": 3.01, "O": -1.08}, "charges_of_unlike_sites_e": {"O1": -1.14, "O2": -1.05, "O3": -1.03}, "mean_basin_volumes_Å3": {"Li": 3.2, "Ca": 11.8, "Os": 8.7, "O": 13.9}}, "ground_state": {"method": "r²SCAN", "program": "our DFT code", "energy_above_hull_meV_per_atom": 44, "magnetic_order": "none"}, "run_times": {"this_property": ["Our DFT code, r²SCAN single point with Bader charges (20 atoms, 200 k-points): 10 s on 16 vCPUs (Intel Xeon)."]}}